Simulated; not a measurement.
{"formula": "Al5O3N3", "space_group": "Pmm2", "property": "surface energy and band edges", "of": {"face": "(0 2 1)", "terminations": ["half a plane of AlO2, with Al at 0.51 Å and O at 0.72 Å beneath it as cut", "half a plane of AlO2, with Al at 0.50 Å and N at 0.79 Å beneath it as cut"]}, "method": {"name": "r²SCAN on a slab", "program": "dft"}, "notes": ["The cut leaves half of one plane on each side, and a face that ends in a whole plane can have very different values.", "The cut breaks 6.4 Al–N (1.87 to 1.92 Å) and 6.4 Al–O (1.69 to 1.78 Å) bonds per nm², for the two new faces together.", "The slab's two sides differ, so its energy and stress are their means, and any pair of numbers is in the order of the terminations.", "The slab is bare and stoichiometric. A learned potential (PET-OMat) chose its cut.", "The remaining notes are on the crystal's structure and ground state.", "The gap in r²SCAN is typically 20 to 30% too narrow, by our tests."], "caution": "Some of these results are doubtful; see the notes after them.", "structure": {"cell": {"a": 3.059, "b": 9.286, "c": 4.369}, "sites": [["Al", "1a", 0, 0, 0], ["Al", "2g", 0, 0.3354, 0.0098], ["Al", "2h", 0.5, 0.1653, 0.5042], ["O", "1b", 0, 0.5, 0.8452], ["O", "2h", 0.5, 0.3075, 0.2291], ["N", "1c", 0.5, 0, 0.2529], ["N", "2g", 0, 0.1696, 0.7497]], "relaxed_in": "r²SCAN", "starting_structure": "a calculated one from the Alexandria database", "slab": {"atoms": 132, "thickness_A": 19.1, "surface_cell": {"a": 6.12, "b": 12.75, "gamma": 90.0}}}, "values": {"mean_surface_energy_J_per_m2": null, "ionisation_energy_eV": null, "electron_affinity_eV": null}, "ground_state": {"method": "r²SCAN", "program": "dft", "energy_above_hull_meV_per_atom": 117, "magnetic_order": "none"}, "notes_on_the_results": {"notes": ["As cut, the slab has an electric field inside, from a polar cut or from charge that passes between its sides, and it wasn't relaxed. Another termination of this face needn't have one. Such a field tilts a slab's levels, and makes its energy depend on its thickness. So its figures are unreliable, and none is given as a value."], "on_the_method": {"known_error": "None applies, since it gives no value."}}, "run_times": {"this_property": ["The learned potential PET-OMat, first guess at the structure, which DFT may not use (11 atoms): 10 s on 4 vCPUs (Intel Xeon).", "The learned potential PET-OMat, screening and relaxations of candidate slabs, 5 runs (at most 128 atoms): from 49 s (1 face) to 13 min (13 faces) on 16 vCPUs, summing to 21 min.", "r²SCAN single point, 20 runs: from 14 s (33 atoms, 35 k-points, cell with vacuum) to 6.3 min (110 atoms, 54 k-points, cell with vacuum) on 16 vCPUs, summing to 31 min.", "r²SCAN single point, 9 runs: from 8 s (11 atoms, 120 k-points) to 39 s (22 atoms, 96 k-points) on 4 vCPUs (Intel Xeon), summing to 2.9 min.", "r²SCAN single point, 2 runs: 31 s (11 atoms, 1,716 k-points) and 73 s (22 atoms, 945 k-points) on 4 vCPUs (AMD EPYC).", "r²SCAN relaxation in a fixed cell, 2 runs (24 k-points, cell with vacuum): 12 s (22 atoms, 5 steps) and 13 s (33 atoms, 3 steps) on 16 vCPUs (Intel Xeon).", "r²SCAN single point with band energies (33 atoms, 35 k-points, bands at 44 k-points, cell with vacuum): 12 s on 16 vCPUs (AMD EPYC).", "r²SCAN single point with band energies, 2 runs (11 atoms, bands at 1 k-point): 6 s (36 k-points) and 7 s (64 k-points) on 4 vCPUs (Intel Xeon).", "HSE06 single point, 2 runs: 10 s (11 atoms, 36 k-points) and 26 s (22 atoms, 12 k-points, cell with vacuum) on 16 vCPUs (Intel Xeon).", "Together these used 15 vCPU-hours.", "These runs were for 8 cuts of its faces together."]}}